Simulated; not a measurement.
{"formula": "VNiPt", "space_group": "Pmmm", "property": "a calculation that gave no result", "of": {"calculation": "the spins' linear response", "settings": {"transition": "Curie", "functional": "r2SCAN"}}, "method": {"name": "the spins' linear response, for the crystal as relaxed in r²SCAN", "program": "dft"}, "caution": "The crystal's structure or ground state is in some doubt; see the notes after the results.", "structure": {"cell": {"a": 2.676, "b": 3.591, "c": 8.024}, "sites": [["V", "1a", 0, 0, 0], ["V", "1h", 0.5, 0.5, 0.5], ["Ni", "2q", 0, 0, 0.3479], ["Pt", "2t", 0.5, 0.5, 0.1749]], "relaxed_in": "r²SCAN", "starting_structure": "a calculated one from the Open Quantum Materials Database"}, "ground_state": {"method": "r²SCAN", "program": "dft", "energy_above_hull_meV_per_atom": 39, "magnetic_order": "ferromagnetic", "kind_of_order_is_decided_in_this_method": false}, "notes_on_the_results": {"notes": ["The calculation in r²SCAN gave no ordering temperature. In this calculation the moments die, so there is nothing to couple.", "The remaining notes are on the crystal's structure and ground state.", "Another structure of this formula, one from OQMD in space group Imm2, lies 11 meV per atom below the crystal.", "The magnetic order is undecided, since the lowest states are too close to rank with confidence. DFT often gives a metal weak moments that the real one lacks, so this one's may not be real."]}, "run_times": {"this_calculation": ["r²SCAN single point (6 atoms, 210 k-points, spin-polarised, light settings): 16 s on 4 vCPUs (Intel Xeon)."]}}